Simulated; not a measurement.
{"what": "Decomposition of CH3I in the gas", "formula": "CH3I", "about": "The first step by which one uncharged molecule falls into two, in the gas, which competes with atomic layer deposition. Routes of several steps, chains of radicals, reactions between molecules and those on surfaces weren't searched, and any of them can be far faster. The molecule is a precursor, a co-reactant or a possible by-product of a cycle that deposits a conductor, and may never have been made. Formulas show which atoms are joined, and no multiple bonds.", "method": {"program": "The DFT code, in Gaussian basis sets, with all electrons and scalar relativity (X2C), but for the values that are marked as in plane waves.", "search": "The learned potential OrbMol-v2 searched each species' shapes, conformers and spins. It also ranked the breaking of every bond outside a ring, and the usual eliminations, in which an atom or group moves through a ring of up to six to another that then leaves. It sought the saddles of up to six with low products. DFT followed the loss of each ligand from a metal, and what the potential found likeliest of the rest. Retro-ene steps, those that break two bonds of a ring, and most within one alkyl group weren't searched.", "structures": "The lowest few forms of each low spin, and the saddles, were relaxed in PBE0-D3(BJ), which also gave the harmonic vibrations. That used x2c-TZVPPall on C and H, and the energies' basis on other atoms.", "energies": "Single points on those structures, each with a search for lower electronic states, in x2c-TZVPPall (quadruple zeta from K on) with added diffuse functions, and with no counterpoise correction. Open shells are unrestricted, and so is a singlet where that lowers it. Each species has the spin that is lowest in ωB97M-V, which is the main method, and a saddle has the molecule's. ωB97M(2) is a double hybrid, which can fail badly for a partly filled d shell.", "CCSD(T)": "On restricted Hartree–Fock orbitals, in x2c-TZVPPall, plus MP2's change on going to x2c-QZVPPall with added diffuse functions. Hf to Hg instead have cc-pwCVTZ-PP and cc-pwCVQZ-PP, with core potentials. The valence is correlated, with any shells just under it. It isn't extrapolated to a complete basis.", "plane_waves": "Four functionals that are used on metals' surfaces are shown for comparison, and enter no rate. They are PAW single points on the same structures and spins, with 10 Å or more between periodic images, and cutoffs centred on 510 or 570 eV. RPBE has no dispersion, and optB88-vdW is close kin to rev-vdW-DF2, so their agreement shows little.", "thermal_terms": "An ideal gas of rigid rotors with unscaled harmonic vibrations, in one conformer. The entropy of modes under about 100 cm⁻¹ is damped by Grimme's formula. All the methods share these terms, and the spin–orbit shift.", "charges_and_bond_orders": "Intrinsic charges come from the DFT code's own form of intrinsic atomic orbitals, and bond orders are Wiberg–Mayer indices in similar orbitals.", "rates": "A channel with a saddle has transition-state theory's rate, with no tunnelling. One without is a rough ceiling, as no path was calculated: the equilibrium constant, times the rate at which its products would rejoin at every collision of hard spheres 5 Å across. That ceiling and kT/h cap every channel. A barrier to rejoining, a change of spin or the need to line up can make the real rate lower by powers of ten. Each is then slowed to 100 Pa of N2 by Lindemann and Hinshelwood's formula, with strong collisions and harmonic states. They're forward rates alone, and an error of 10 kJ/mol changes one 8-fold at 300 °C. The shared entropies' error can be tenfold too, and isn't in the spread."}, "check_against_measurements": "On 36 measured main-group bond enthalpies (nearly all to H, halogens or alkyls, and none of them to Ga or In), ωB97M-V is off by a mean of 10 kJ/mol (3.1%), and passes the marks that were set beforehand. Against 5 measured rates of silanes' and aluminium alkyls' eliminations at high pressure, the rates were off by a mean factor of 18.1 in ωB97M-V, 19.8 in PBE0-D3(BJ) and 86.0 in r²SCAN-D4. As free-energy barriers, in ωB97M-V, 8 differences between them of over 0.2 eV (0.68 on average) were 29% off, and 100% had the right sign. So ωB97M-V missed our pass mark (tenfold, with differences under 50% off and 85% right in sign). No transition metal's rate was checked, nor the slowing at low pressure.", "searched": {"starts_of_the_molecule": 16, "channels_ranked_by_the_learned_potential": 3, "saddles_sought": 0, "saddles_that_it_found": 0}, "channels": [{"reaction": "CH3I → CH3 + I", "how": "a covalent bond breaks", "products_less_the_molecule": {"enthalpy_at_298_K_kJ_per_mol": {"ωB97M-V": 225.7, "PBE0-D3(BJ)": 231.3, "r²SCAN-D4": 215.7, "ωB97M(2)": 235.6, "CCSD(T)": 231.2}, "agreement": "They agree on its sign, and span 20 kJ/mol, or 9% of ωB97M-V's.", "the_same_in_plane_waves": {"rev-vdW-DF2": 238.8, "r²SCAN+rVV10": 217.8, "optB88-vdW": 231.9, "RPBE": 213.7}, "spin–orbit_shift_within_those_kJ_per_mol (self-consistent two-component PBE0's)": -31.1, "PBE0-D3(BJ)_entropy_at_298_K_and_1_bar_J_per_mol_K": 122}, "ceiling_on_the_forward_rate_at_300_°C": {"log10_per_s_in_100_Pa_of_N2": {"ωB97M-V": -8.7, "PBE0-D3(BJ)": -9.1, "r²SCAN-D4": -7.9, "ωB97M(2)": -9.5, "CCSD(T)": -9.1}, "in_ωB97M-V": {"at_high_pressure": {"log10_per_s": -4.1, "Arrhenius_energy_kJ_per_mol": 226, "log10_of_the_prefactor_per_s": 16.5}, "log10_of_the_share_of_10_Pa_of_this_reactant_that_this_step_alone_would_split_at_equilibrium": -5.0}}}], "these_channels_together": {"conditions": "10 Pa of the vapour in 100 Pa of N2. In ωB97M-V at 300 °C the fastest is CH3I → CH3 + I, which has only a ceiling. It's for single molecules, with no oligomer counted.", "fastest_of_them_at_300_°C": "the same in every method", "log10_of_the_ceiling_on_the_forward_rate_per_s": {"100 °C": {"ωB97M-V": -19.3, "PBE0-D3(BJ)": -20.0, "r²SCAN-D4": -18.0, "ωB97M(2)": -20.6, "CCSD(T)": -20.0}, "200 °C": {"ωB97M-V": -12.9, "PBE0-D3(BJ)": -13.4, "r²SCAN-D4": -11.9, "ωB97M(2)": -13.9, "CCSD(T)": -13.4}, "300 °C": {"ωB97M-V": -8.7, "PBE0-D3(BJ)": -9.1, "r²SCAN-D4": -7.9, "ωB97M(2)": -9.5, "CCSD(T)": -9.1}, "400 °C": {"ωB97M-V": -5.7, "PBE0-D3(BJ)": -6.1, "r²SCAN-D4": -5.1, "ωB97M(2)": -6.4, "CCSD(T)": -6.1}}, "spread_across_methods_in_powers_of_ten": {"100 °C": 2.6, "200 °C": 2.0, "300 °C": 1.6, "400 °C": 1.3}, "°C_at_which_the_ceiling_on_the_forward_rate_reaches_0.01_per_s": {"ωB97M-V": 600, "PBE0-D3(BJ)": 620, "r²SCAN-D4": 565, "ωB97M(2)": 635, "CCSD(T)": 620}, "°C_at_which_CH3I → CH3 + I_alone_would_split_1%_of_10_Pa_of_its_reactant_at_equilibrium": {"ωB97M-V": 535, "PBE0-D3(BJ)": 555, "r²SCAN-D4": 500, "ωB97M(2)": 570, "CCSD(T)": 555}}, "species": [{"species": "CH3I", "spin_in_ωB97M-V": "singlet", "in_PBE0-D3(BJ)": {"bond_lengths_Å": {"C–H": [1.08], "C–I": [2.13]}, "dipole_moment_D": 1.72, "highest_filled_level_eV": -7.31, "orbital_gap_eV": 6.37, "zero_point_energy_kJ_per_mol": 96.2, "entropy_at_298_K_J_per_mol_K": 253, "atoms_Å": "C 0.000 0.000 0.000; H 0.431 0.992 0.086; H -1.000 0.042 -0.417; H 0.640 -0.656 -0.580; I -0.151 -0.813 1.962"}}, {"species": "CH3", "spin_in_ωB97M-V": "doublet", "in_PBE0-D3(BJ)": {"bond_lengths_Å": {"C–H": [1.08]}, "atoms_Å": "C 0.000 0.000 0.000; H 0.208 0.568 0.894; H -0.318 -1.029 0.076; H 0.110 0.460 -0.970"}}, {"species": "I", "spin_in_ωB97M-V": "doublet"}], "relaxed_again_in_plane_waves": {"method": "From the same search, relaxed in rev-vdW-DF2 with the spin held, and with vibrations by finite differences. Its entropy is harmonic, at 1 bar, with softer modes raised to 50 cm⁻¹.", "species": [{"species": "CH3I", "in_rev-vdW-DF2": {"spin": "singlet", "entropy_at_298_K_J_per_mol_K": 254, "wavenumbers_cm⁻¹_(imaginary_as_negative)": "519 865 865 1231 1420 1420 3001 3111 3111"}}]}, "run_times": ["search over shapes, conformers and spins, with the learned potential OrbMol-v2, 2 runs (4 to 5 atoms): 12 to 16 s each on 4 vCPUs (AMD EPYC, Intel Xeon).", "rev-vdW-DF2 relaxations and vibrations in plane waves, in the DFT code (5 atoms): 245 s on 8 vCPUs (AMD EPYC).", "single points in four functionals in plane waves, in the DFT code, 4 runs (1 to 5 atoms): 46 to 297 s each on 8 vCPUs (AMD EPYC).", "PBE0-D3(BJ) relaxations and vibrations, in the DFT code, 3 runs (1 to 5 atoms): 8 to 43 s each on 4 vCPUs (AMD EPYC).", "single points in four functionals, with PBE0's charges and bond orders, in the DFT code, 3 runs (1 to 5 atoms): 8 to 25 s each on 4 vCPUs (AMD EPYC).", "survey of the ways to fall apart, with the learned potential OrbMol-v2 (5 atoms): 22 s on 4 vCPUs (AMD EPYC).", "PBE0 single points without and with spin–orbit coupling, in the DFT code, 3 runs (1 to 5 atoms): 3 to 5 s each on 4 vCPUs (AMD EPYC).", "CCSD(T) in a triple-zeta basis, and MP2 in a quadruple-zeta one, in the DFT code (5 atoms): 8 s on 8 vCPUs (AMD EPYC).", "CCSD(T) in a triple-zeta basis, and MP2 in a quadruple-zeta one, in the DFT code, 2 runs (1 to 4 atoms): 4 to 5 s each on 4 vCPUs (AMD EPYC)."]}